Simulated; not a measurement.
{"formula": "TlMnTeO6", "space_group": "P312", "property": "orbital make-up of the electronic states", "method": {"name": "r²SCAN, with Löwdin's projections of the states", "program": "our DFT code", "known_error": "In our tests on 61 crystals, our DFT code and VASP agreed within 0.05 eV on a centre and 1 point on a share nine times in ten, but another choice of orbitals often changes a share by 10 to 60% of itself, and typically moves a centre by 0.1 eV, or by 0.3 for an early metal's d and 0.7 for a metal's p."}, "notes": ["Our DFT code projects the states on free atoms' orbitals, made orthogonal by Löwdin's method, and our own script averages over energy, so counts and shares are approximate.", "A shell's centre is the mean energy of the middle 80% of its filled states, over all its element's atoms, and its marks are the means around their 10% and 90% points. Its count includes its share of the bonds, so a formally empty shell has one too.", "What a shell has below the lowest energy that is counted, as in the 2s bands of N, O and F, is left out, so its count can be short.", "Energies are from the Fermi level, and states are counted down to −12 eV, or −17 for Tl 6s and Te 5s. A shell may have gaps between its marks, so its centre is a mean and needn't be a level. Weight in a distant band can pull a mark far out, and the centre too.", "Densities of states are of both spins, and are converged to about 5%, except beside narrow peaks and in dips. Those at the Fermi level are averaged over about 0.1 eV, so beside a steep edge they take in its tail.", "The rest of the states lies in shells that aren't named, such as most elements' outer s, or in no orbital, as between the atoms. Most metals' empty p shells aren't projected on, so their neighbours' counts and shares take in part of that weight.", "These states are calculated without spin–orbit coupling, which would split Te 5p and Tl 6p.", "The remaining notes are on the crystal's structure and ground state.", "Without a U, r²SCAN can turn an insulating oxide or halide with moments into a metal.", "r²SCAN can give a metal moments that are too large, or that the real one lacks, and can choose the wrong order."], "values": {"filled_shells": {"Tl 6s": {"electrons_per_atom": 1.3, "centre_eV": -4.19, "lower_mark_eV": -7.8, "upper_mark_eV": -0.2}, "Tl 6p": {"electrons_per_atom": 0.6, "centre_eV": -4.88, "lower_mark_eV": -7.5, "upper_mark_eV": -2.9}, "Mn 3d": {"electrons_per_atom": 4.8, "centre_eV": -4.44, "lower_mark_eV": -7.0, "upper_mark_eV": -1.9}, "Te 5s": {"electrons_per_atom": 0.7, "centre_eV": -11.11, "lower_mark_eV": -11.6, "upper_mark_eV": -8.4}, "Te 5p": {"electrons_per_atom": 1.2, "centre_eV": -7.05, "lower_mark_eV": -7.7, "upper_mark_eV": -4.4}, "O 2p": {"electrons_per_atom": 4.9, "centre_eV": -4.4, "lower_mark_eV": -7.6, "upper_mark_eV": -2.5}}, "states_at_the_fermi_level_per_eV_per_atom": 0.22, "mean_states_per_eV_per_atom_in_ranges_from_the_fermi_level": {"−1.5 to 0 eV": 0.074, "−0.3 to 0 eV": 0.16, "0 to 0.3 eV": 0.25, "0 to 1.5 eV": 0.27}, "shares_at_the_fermi_level_percent": {"Tl 6s": 43, "O 2p": 34, "Mn 3d": 13, "Te 5p": 2, "Te 5s": 1, "Tl 6p": 1, "the rest": 7}, "states_at_the_fermi_level_per_eV_per_atom_of_its_element": {"Tl 6s": 0.83, "Tl 6p": 0.012, "Mn 3d": 0.25, "Te 5s": 0.012, "Te 5p": 0.029, "O 2p": 0.11}}, "structure": {"cell": {"a": 5.099, "c": 5.194}, "sites": [["Tl", "1a", 0, 0, 0], ["Mn", "1d", "1/3", "2/3", 0.5], ["Te", "1f", "2/3", "1/3", 0.5], ["O", "6l", 0.0055, 0.3824, 0.705]], "relaxed_in": "r²SCAN", "starting_structure": "a calculated one from the Alexandria database"}, "ground_state": {"method": "r²SCAN", "program": "our DFT code", "energy_above_hull_meV_per_atom": 34, "magnetic_order": "ferromagnetic"}, "notes_on_the_results": {"notes": ["Within 1.5 eV of the Fermi level the density of states, per eV and atom and averaged over about 0.1 eV, is highest (0.97) at the upper end of that range. Unaveraged, it is under 0.002, as in a gap or a very light band, from about −1.63 to −1.28 eV.", "The remaining notes are on the crystal's structure and ground state.", "The crystal's relaxation began in space group C2 with 9 atoms in the primitive cell, and ended within 0.03 Å of the higher symmetry of space group P312."]}, "run_times": {"this_property": ["Our DFT code, r²SCAN single point with density of states (9 atoms, 448 k-points, 2,925-point k-mesh for the density of states, spin-polarised): 3.0 min on 16 vCPUs (Intel Xeon)."]}}